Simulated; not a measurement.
{"fragment": "[CH3][N]1[SiH]2[N]([CH3])[C]12[CH3]", "formula": "SiC4H10N2", "face": "Co(0001)", "about": "Part of a network of reactions for the thermal atomic layer deposition of Co on itself. The slab was cut from the crystal at rev-vdW-DF2's lattice (a = 2.478, c = 4.003 Å), and is 6.0 Å thick, with its lowest 50% of atoms held. It's a magnet in rev-vdW-DF2, with up to 1.7 μB on an atom, and the learned potentials that proposed its structures take no spin. In rev-vdW-DF2's tests of this slab with Cl, CO and an adatom, a finer k-mesh than the energies' moved an energy of adsorption by up to 0.02 eV (1.2%), a wider cell (where the site was the same) by 0.01 eV (0.7%), and more held layers by 0.02 eV (0.9%), where the percentages are of those energies' mean size. r²SCAN+rVV10 makes the clean slab a stronger magnet than rev-vdW-DF2 does (1.80 μB an atom against 1.67), and can stand apart on it: counted from CH₄ and H₂, it puts a C atom 0.67 eV higher, against at most 0.13 on the pure metals without spin.", "method": "Plane-wave PAW DFT. rev-vdW-DF2 made the structures and vibrations, from starts that learned potentials proposed, and r²SCAN+rVV10, optB88-vdW and RPBE are single points on those structures. optB88-vdW is close kin to rev-vdW-DF2, so their agreement shows little, and RPBE has no dispersion, so it binds large fragments too weakly. A star marks what is adsorbed. Each fragment is alone in its cell on a clean face, where a film that grows is crowded and rough. Energies are electronic, with no zero-point energy unless they say so. The slab is Co64, with its lowest 32 atoms held, in a cell of 0.85 nm² by 25 Å, with a dipole correction. Its k-mesh is 2×2 shifted for structures and 3×3 shifted for energies, which are extrapolated from a Gaussian smearing of 0.2 eV. Each energy had a search for lower electronic states. rev-vdW-DF2's also tested for a magnet, and the other methods have spin only where it found one. Free molecules and solids were relaxed in rev-vdW-DF2 too, in cells and meshes of their own, and each method has one cutoff for them and the slab. Atoms count as bonded within 1.22 times the sum of their covalent radii plus 0.1 Å, and hollows of different stacking aren't told apart. Wavenumbers are with the slab held still, so by the reduced mass the stretch of a bond to one of its atoms is too low, by up to about half where that atom is much the lighter.", "search": "The learned potential PET-MAD relaxed 112 starts, which were made by bringing the free molecule down onto the face, and as that could put its centre on the slab, 72 more that were docked. It then tried 96 changes to the lowest. Another learned potential relaxed 144 more starts. DFT relaxed 5 of the proposed structures.", "known_errors": ["Against 9 binding energies of H, O and small molecules on Ru, Rh and Ir, derived from measurements, the mean absolute error was 0.33 eV (29% of the mean size) in rev-vdW-DF2, 0.49 (43%) in r²SCAN+rVV10, 0.33 (29%) in optB88-vdW and 0.29 (25%) in RPBE. In rev-vdW-DF2, all of them were too strong. RPBE's error is mostly that of NH₃ and two alkanes, which it binds too weakly or not at all. In rev-vdW-DF2, 7 differences between them of over 0.2 eV (0.61 on average) were 25% off, and 100% had the right sign. So rev-vdW-DF2 missed our pass mark (0.2 eV and 25%, with differences under 50% off and 85% right in sign). Trends between faces are barely tested. No measured case had a halogen, a precursor or a large ligand, or was on Mo or a compound.", "A random 75 early fragments were searched again, about three times as hard and from another seed. In rev-vdW-DF2 that found a state over 0.1 eV lower (3% of a mean formation energy) in 6 of them, by at most 0.8 eV. The larger ones among them had had about 50 to 65 starts on PET-MAD, where later ones have 112."], "first_starts_that_became_something_else_on_PET-MAD": {"[CH3][N]1[Si]2[N]([CH3])[C]12[CH3]* + H*": 99}, "adsorption_energy_eV": {"reaction": "[CH3][N]1[SiH]2[N]([CH3])[C]12[CH3](g) → [CH3][N]1[SiH]2[N]([CH3])[C]12[CH3]*", "rev-vdW-DF2": -3.42, "r²SCAN+rVV10": -3.7, "optB88-vdW": -3.33, "RPBE": -2.28, "range": "1.42 eV, 45% of their mean size (0.37 eV without RPBE)", "signs": "agree"}, "formation_energy_eV": {"reaction": "4 CH4(g) + 2 NH3(g) + SiH4(g) → [CH3][N]1[SiH]2[N]([CH3])[C]12[CH3]* + 8 H2(g)", "rev-vdW-DF2": 1.95, "r²SCAN+rVV10": 2.51, "optB88-vdW": 1.98, "RPBE": 4.02, "range": "2.07 eV, 79% of their mean size (0.56 eV without RPBE)", "signs": "agree"}, "desorption": {"about": "Whole, by detailed balance with an ideal gas, assuming that every collision sticks with no barrier, on 15 sites a nm². It may react sooner. The adsorbate's atoms vibrate harmonically on a rigid slab, with imaginary modes and those under 50 cm⁻¹ raised to that, which understates the entropy of what is loosely bound.", "°C": [200, 300, 400], "rev-vdW-DF2_zero_point_change_on_adsorbing_eV": 0.01, "free_energy_of_adsorption_at_10_Pa_eV": {"rev-vdW-DF2": [-2.07, -1.79, -1.53], "r²SCAN+rVV10": [-2.35, -2.08, -1.81], "optB88-vdW": [-1.98, -1.71, -1.44], "RPBE": [-0.93, -0.66, -0.39]}, "log10_rate_constant_per_s": {"rev-vdW-DF2": [-18.1, -11.9, -7.6], "r²SCAN+rVV10": [-21.2, -14.5, -9.8], "optB88-vdW": [-17.3, -11.2, -7.0], "RPBE": [-6.0, -2.0, 0.9], "range": [15.2, 12.5, 10.7], "range_without_RPBE": [3.9, 3.3, 2.8]}}, "in_rev-vdW-DF2": {"bonded": "Si to 4 Co; H to 1 Co", "bonds_to_the_slab_Å": {"Si6–Co(s)": [2.18, 2.19, 2.8, 2.81], "H7–Co(s)": [1.57]}, "own_bonds_Å": {"C1–N5": 1.44, "N5–Si6": 1.86, "Si6–H7": 1.78, "Si6–N8": 1.86, "N8–C9": 1.44, "N5–C13": 1.34, "Si6–C13": 2.32, "N8–C13": 1.34, "C13–C14": 1.49}, "bader_charge_e": 0.43, "bader_charges_e": {"C1": 0.36, "N5": -1.4, "Si6": 1.63, "N8": -1.4, "C9": 0.36, "C13": 0.99, "C14": 0.02}, "work_function_eV": {"clean": 5.21, "with_it": 2.87}, "d_band_centre_of_the_bonded_atoms_when_clean_eV": -1.39, "moment_of_the_cell_μB": {"clean": 106.89, "with_it": 105.26}, "largest_move_of_a_slab_atom_Å": 0.12, "wavenumbers_cm-1": "34 35 47 57 62 80 93 117 145 161 179 256 266 292 313 360 540 563 588 595 696 795 921 1007 1062 1088 1109 1131 1140 1271 1352 1383 1400 1417 1427 1431 1432 1438 1440 1517 1530 1635 2901 2904 2945 2960 2963 2976 2978 3012 3049", "poses_and_their_eV_above_it_on_the_structures_mesh": [["Si to 4 Co; H to 1 Co", 0.0], ["Si to 3 Co; H to 1 Co", 0.01], ["Si to 3 Co", 0.31], ["N to 1 Co (×2); Si to 1 Co; C to 1 Co", 0.91]], "structure_Å": "C1 0.00 0.00 3.69; H2 -0.74 -0.27 4.46; H3 1.01 -0.27 4.03; H4 -0.21 -0.60 2.79; N5 -0.10 1.39 3.33; Si6 -0.20 2.45 1.80; H7 -1.97 2.46 1.62; N8 -0.06 3.53 3.31; C9 0.19 4.92 3.63; H10 1.26 5.11 3.84; H11 -0.41 5.25 4.49; H12 -0.09 5.53 2.76; C13 0.09 2.47 4.10; C14 0.48 2.47 5.54; H15 0.07 1.59 6.05; H16 0.13 3.38 6.04; H17 1.58 2.44 5.62; Co(s) -1.57 2.44 0.10; Co(s) -0.24 0.30 -0.01; Co(s) 1.04 2.44 0.00; Co(s) -0.25 4.59 -0.01"}, "doubts": ["Some of these results are doubtful; see the notes after them."], "notes_on_the_results": {"doubts": ["In DFT 1 of its 5 starts didn't stay whole, and the lowest of those became cyclo[C(CH3)N(CH3)SiHN(CH3)]*, so this minimum may be a high and short-lived one, whose energy is no guide to how strongly the face binds it."]}, "run_times": ["a search for a fragment's poses with the learned potential PET-MAD (81 atoms): 1,669 s on 16 vCPUs (AMD EPYC).", "relaxations with a learned potential, and not DFT (81 atoms): 60 s on one shared H100.", "rev-vdW-DF2 relaxation of a slab, 6 runs (64 to 81 atoms): 82 to 910 s each on 16 vCPUs (Intel Xeon).", "rev-vdW-DF2 single point on a slab, with a search for lower electronic states, 4 runs (64 to 81 atoms): 125 to 554 s each on 16 vCPUs (AMD EPYC, Intel Xeon).", "r²SCAN+rVV10 single point on a slab, with a search for lower electronic states, 2 runs (64 to 81 atoms): 301 to 485 s each on 16 vCPUs (AMD EPYC, Intel Xeon).", "optB88-vdW single point on a slab, with a search for lower electronic states, 2 runs (64 to 81 atoms): 136 to 226 s each on 16 vCPUs (AMD EPYC).", "RPBE single point on a slab, with a search for lower electronic states, 2 runs (64 to 81 atoms): 103 to 519 s each on 16 vCPUs (AMD EPYC, Intel Xeon).", "rev-vdW-DF2 force constants of an adsorbate by finite differences in the DFT code, 3 runs (81 atoms): 659 to 1,353 s each on 16 vCPUs (AMD EPYC, Intel Xeon)."]}